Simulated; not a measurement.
{"formula": "Ni2MnF6", "space_group": "P-31m", "property": "infrared spectrum", "method": {"name": "r²SCAN+U (U = 2.4 eV on Ni and 1.7 eV on Mn), from the harmonic vibrations at Γ and the Born charges, with those charges from Berry phases, and with the electronic permittivity in HSE06", "program": "dft", "known_error": "In our tests of r²SCAN on 200 measured infrared and Raman lines of 41 crystals, half of the frequencies were within 1.6% and nine in ten within 7%, soft ones worst, but no intensity was compared with a measurement; none of those tests was on a magnet."}, "notes": ["In our tests HSE06's electronic permittivity was 5% below the measured one in MnO, and 7 to 25% below PBEsol+U's in four oxides.", "By symmetry, the optical modes are 2A1g + 4Eg, seen in Raman spectra alone; 3A2u + 4Eu, seen in infrared spectra alone; and A1u + 2A2g, seen in neither.", "Only a few kinds of bond are examined in naming a mode's motion, so it may also stretch others.", "The lines are at their harmonic, transverse frequencies. Stability away from Γ wasn't calculated. Intensities are areas, averaged over directions and for a mole of the formula as it's written. A relative one has the largest as 100, and is null where symmetry forbids the line. Brackets give the direction of the field that is absorbed. Only the main shares of the kinetic energy are given.", "The remaining notes are on the crystal's structure and ground state.", "In our tests on five chlorides and bromides, the gap in r²SCAN with a U was up to 1.5 eV too narrow. We have tested no fluoride, whose gap may be several eV too narrow.", "r²SCAN+U can choose the wrong magnetic order, or give one to a crystal that really has none."], "values": {"infrared_active_lines": 7, "strongest_line_cm-1": 380, "its_intensity_km_per_mol": 1014, "total_intensity_km_per_mol": 1987, "highest_polar_longitudinal_frequency_cm-1": 517, "lines": [{"frequency_cm-1": 146, "symmetry": "A2u (∥ c)", "relative_intensity": 9, "raman_active": false, "kinetic_energy": "F 64%, Mn 36%"}, {"frequency_cm-1": 148, "symmetry": "A2g", "relative_intensity": null, "raman_active": false, "kinetic_energy": "Ni 78%, F 22%"}, {"frequency_cm-1": 182, "symmetry": "Eg", "relative_intensity": null, "raman_active": true, "kinetic_energy": "F 92%"}, {"frequency_cm-1": 206, "symmetry": "Eu (⊥ c)", "relative_intensity": 23, "raman_active": false, "kinetic_energy": "Mn 62%, F 36%"}, {"frequency_cm-1": 219, "symmetry": "Eu (⊥ c)", "relative_intensity": 2, "raman_active": false, "kinetic_energy": "F 63%, Ni 22%"}, {"frequency_cm-1": 260, "symmetry": "Eg", "relative_intensity": null, "raman_active": true, "kinetic_energy": "Ni 70%, F 30%"}, {"frequency_cm-1": 270, "symmetry": "A1g", "relative_intensity": null, "raman_active": true, "kinetic_energy": "F 100%"}, {"frequency_cm-1": 271, "symmetry": "A2u (∥ c)", "relative_intensity": 2, "raman_active": false, "kinetic_energy": "Mn 43%, Ni 29%, F 28%", "motion": "stretches Mn–F"}, {"frequency_cm-1": 318, "symmetry": "Eg", "relative_intensity": null, "raman_active": true, "kinetic_energy": "F 99%", "motion": "stretches Ni–F"}, {"frequency_cm-1": 358, "symmetry": "Eu (⊥ c)", "relative_intensity": 12, "raman_active": false, "kinetic_energy": "F 87%", "motion": "stretches Ni–F"}, {"frequency_cm-1": 360, "symmetry": "A2g", "relative_intensity": null, "raman_active": false, "kinetic_energy": "F 78%, Ni 22%", "motion": "stretches Ni–F"}, {"frequency_cm-1": 380, "symmetry": "Eu (⊥ c)", "relative_intensity": 100, "raman_active": false, "kinetic_energy": "F 75%, Ni 22%", "motion": "stretches Ni–F and Mn–F"}, {"frequency_cm-1": 395, "symmetry": "A2u (∥ c)", "relative_intensity": 48, "raman_active": false, "kinetic_energy": "F 69%, Ni 30%", "motion": "stretches Ni–F"}, {"frequency_cm-1": 408, "symmetry": "Eg", "relative_intensity": null, "raman_active": true, "kinetic_energy": "F 79%, Ni 21%", "motion": "stretches Ni–F"}, {"frequency_cm-1": 420, "symmetry": "A1u", "relative_intensity": null, "raman_active": false, "kinetic_energy": "F 100%", "motion": "stretches Ni–F"}, {"frequency_cm-1": 482, "symmetry": "A1g", "relative_intensity": null, "raman_active": true, "kinetic_energy": "F 100%", "motion": "stretches Mn–F and Ni–F"}]}, "structure": {"cell": {"a": 5.129, "c": 4.606}, "sites": [["Ni", "2c", "1/3", "2/3", 0], ["Mn", "1b", 0, 0, 0.5], ["F", "6k", 0.3416, 0, 0.2353]], "relaxed_in": "r²SCAN+U (U = 2.4 eV on Ni and 1.7 eV on Mn)", "starting_structure": "a calculated one from the Alexandria database"}, "ground_state": {"method": "r²SCAN+U", "program": "dft", "energy_above_hull_meV_per_atom": 7, "magnetic_order": "ferrimagnetic"}, "notes_on_the_results": {"notes": ["The Born charges, as means over directions and each element's atoms, are 2.07 for Ni, 2.46 for Mn and −1.10 for F. A line's dipole needn't follow from the mean Born charges, since their principal values run from −1.48 to −0.63 for F."]}, "run_times": {"this_property": ["r²SCAN+U finite-difference Γ-point phonons with their ground state (9 atoms, 96 k-points, spin-polarised): 55 s on 16 vCPUs (Intel Xeon).", "r²SCAN+U single point with Berry-phase polarisation, 7 runs (9 atoms, 5×5×5 k-mesh, spin-polarised): 10 to 43 s each on 4 vCPUs (Intel Xeon), summing to 3.5 min.", "HSE06 single point (9 atoms, 36 k-points, spin-polarised): 15 s on 16 vCPUs (Intel Xeon).", "HSE06 DFPT permittivity and Born charges with their ground state (9 atoms, 36 k-points, further k-points of its own for the field's response, spin-polarised): 98 s on 16 vCPUs (Intel Xeon).", "Together these used 59 vCPU-minutes."]}}